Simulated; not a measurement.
{"formula": "CrV2O7", "space_group": "Pa-3", "property": "orbital make-up of the electronic states", "method": {"name": "r²SCAN+U (U = 1 eV on Cr and 1 eV on V), with Löwdin's projections of the states", "program": "our DFT code", "known_error": "In our tests on eleven compounds of Cr to Ni, VASP's U, which acts on other orbitals than our DFT code's, gave the d states 1 to 9 points more of the valence edge, in one made the lowest empty state another band's, and moved the d states' centre up by up to 0.4 eV and the anion's p down by up to 0.6 in the five where those were compared, while another choice of orbitals often changes a share by 10 to 60% of itself."}, "notes": ["Our DFT code projects the states on free atoms' orbitals, made orthogonal by Löwdin's method, and our own script averages over energy, so counts and shares are approximate.", "A shell's centre is the mean energy of the middle 80% of its filled states, over all its element's atoms, and its marks are the means around their 10% and 90% points. Its count includes its share of the bonds, so a formally empty shell has one too.", "What a shell has below the lowest energy that is counted, as in the 2s bands of N, O and F, is left out, so its count can be short.", "Energies are from the valence-band top, and states are counted down to −12 eV. A shell may have gaps between its marks, so its centre is a mean and needn't be a level. Weight in a distant band can pull a mark far out, and the centre too.", "The U lowers the filled states of the shell that it acts on and raises the empty ones, so these figures depend on its size.", "The shares of the highest filled and the lowest empty state are means over any states that are degenerate with them. Those within 0.3 eV can differ, since a flatter band nearby can outweigh that state.", "The rest of the states lies in shells that aren't named, such as most elements' outer s, or in no orbital, as between the atoms. Most metals' empty p shells aren't projected on, so their neighbours' counts and shares take in part of that weight.", "The remaining notes are on the crystal's structure and ground state.", "r²SCAN+U can choose the wrong magnetic order, or give one to a crystal that really has none."], "caution": "The crystal's structure or ground state is in some doubt; see the notes after the results.", "values": {"filled_shells": {"Cr 3d": {"electrons_per_atom": 3.8, "centre_eV": -3.34, "lower_mark_eV": -5.2, "upper_mark_eV": -0.2}, "V 3d": {"electrons_per_atom": 2.9, "centre_eV": -3.81, "lower_mark_eV": -5.2, "upper_mark_eV": -1.9}, "O 2p": {"electrons_per_atom": 4.8, "centre_eV": -2.88, "lower_mark_eV": -5.0, "upper_mark_eV": -0.9}}, "shares_within_0.3_eV_of_the_valence_band_top_percent": {"O 2p": 56, "Cr 3d": 37, "V 3d": 4, "the rest": 3}, "shares_within_0.3_eV_of_the_conduction_band_bottom_percent": {"Cr 3d": 54, "O 2p": 37, "V 3d": 5, "the rest": 4}, "shares_of_the_highest_filled_state_percent": {"O 2p": 60, "Cr 3d": 35, "V 3d": 2, "the rest": 3}, "shares_of_the_lowest_empty_state_percent": {"Cr 3d": 55, "O 2p": 32, "V 3d": 9, "the rest": 4}, "other_spins_edge_below_the_valence_band_top_eV": 0.62, "other_spins_edge_above_the_conduction_band_bottom_eV": 1.27, "top_and_bottom_have_opposite_spins": false}, "structure": {"cell": {"a": 8.408}, "sites": [["Cr", "4a", 0, 0, 0], ["V", "8c", 0.3786, 0.3786, 0.3786], ["O", "4b", 0.5, 0.5, 0.5], ["O", "24d", 0.0647, 0.6872, 0.396]], "relaxed_in": "r²SCAN+U (U = 1 eV on Cr and 1 eV on V)", "starting_structure": "a calculated one from the Materials Project"}, "ground_state": {"method": "r²SCAN+U", "program": "our DFT code", "energy_above_hull_meV_per_atom": 62, "magnetic_order": "ferromagnetic"}, "notes_on_the_results": {"notes": ["The remaining notes are on the crystal's structure and ground state.", "The electrons with a U may settle in several states, and this is the lowest that a search found in this cell.", "In our tests on oxides of tetravalent or pentavalent Cr, so narrow a gap in r²SCAN with a U was typically a quarter of HSE06's. So it may be several times too narrow, though the only one that we could set against measurement was too wide."]}, "run_times": {"this_property": ["Our DFT code, r²SCAN+U single point with density of states (40 atoms, 4×4×4 k-mesh, 7×7×7 k-mesh for the density of states, spin-polarised): 95 s on 16 vCPUs (AMD EPYC)."]}}